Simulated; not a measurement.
{"material": "amorphous Ti₀.₉Hf₀.₁O₂ on GaN", "family": "amorphous insulators on GaN and silicon carbide", "design": {"channel": "GaN", "host": "Ti", "guest": "Hf", "share": 0.1, "nitrogen": 0}, "what": "one periodic stack of amorphous Ti₀.₉Hf₀.₁O₂ and GaN(0001), with two interfaces", "formula": "Ga120Hf4Ti33H18N120O83", "method": "Quenched from the melt with the learned potential PET-MAD, and partly relaxed in r²SCAN with the channel's inner planes held. The barriers use this stack's line-up, HSE06 edges for the channel, and dielectric-dependent PBE0 edges for the vibrating glass. The channel is two mirrored halves, whose backs are capped with hydrogen and face each other across a gap.", "check_against_measurements": {"summary": "Barriers for holes were compared with 18 photoemission values from three groups, mostly of simple oxides on GaN. A change of insulator within one group's values was 0.63 eV off, against 1.03 eV for predicting no change, but among the metal oxides alone it was hardly better than predicting no change. Barriers for electrons failed the same check (1.6 eV off, no better than no change), and oxynitrides, the interface's own dipole and the other properties are unchecked.", "properties": {"barrier for holes": {"bar": "missed, with an error in a change of 0.63 eV, where 0.5 was allowed and predicting no change gives 1.03", "least_change_taken_as_resolved": "0.65 eV"}}, "failed": {"barrier for electrons": "an error in a change of 1.63 eV, against a bar of 0.50 and 1.60 for predicting no change"}}, "known_limit": "Against 12 measured cases on GaN and SiC, ten of this method's conduction edges were within about 0.8 eV, as often high as low. MgO's was about 3 eV too low, and that of an oxide of Al and Ti 1.5 eV too high. So a change in the barrier for electrons between insulators was no better than predicting none.", "caveats": ["By our own rule, a cell is partly crystallised if its cations' strongest Bragg peak is over half a perfect crystal's. Glassy ones have 0.15 to 0.4 of it, and some lie between.", "The hybrid's gaps of these glasses can miss those of real films by about 2 eV either way. Silica's is 9.9 eV against a measured 8.9 (Afanas'ev and Stesmans, 2000), and MgO's barriers on GaN are 2.3 eV for holes and 0.1 for electrons, against a measured 1.2 and 2.8 (Supardan and colleagues, 2019)."], "against_photoemission": "This very pair wasn't compared. In the check's TiO₂ on GaN, the insulator's conduction edge over the channel's valence edge is 0.53 eV above one group's measured value, and the barrier for holes is 0.34 eV above one group's measured value. This design may miss by another amount.", "quench_ps": 13.8, "partly_crystallised": false, "strongest_bragg_peak_of_the_cations": 0.227, "barriers_ev": {"electrons": 0.856, "holes": 0.659}, "r2scan_gap_at_one_k_point_ev": 2.35, "largest_force_left_ev_angstrom": 0.17, "structure_from_learned_potential": {"lattice_angstrom": [[9.567, 5.524, 0.0], [-9.567, 5.524, 0.0], [0.0, 0.0, 46.118]], "sites_fractional": [["Ga", 0.0027, 0.5052, 0.608], ["Ga", 0.169, 0.8376, 0.6088], ["Ga", 0.0016, 0.0037, 0.6086], ["Ga", 0.168, 0.3354, 0.6058], ["Ga", 0.3362, 0.668, 0.6056], ["Ga", 0.3315, 0.1674, 0.6085], ["Ga", 0.5037, 0.5068, 0.6044], ["Ga", 0.6709, 0.8385, 0.6087], ["Ga", 0.5009, 0.0022, 0.6084], ["Ga", 0.6692, 0.3407, 0.6096], ["Ga", 0.8341, 0.6709, 0.61], ["Ga", 0.8341, 0.1742, 0.6106], ["N", 0.1688, 0.6702, 0.5942], ["N", 0.335, 0.0031, 0.5942], ["N", 0.1661, 0.1678, 0.5937], ["N", 0.3346, 0.5025, 0.5923], ["N", 0.5044, 0.8363, 0.5941], ["N", 0.5004, 0.3347, 0.595], ["N", 0.6724, 0.674, 0.5934], ["N", 0.8365, 0.0092, 0.5954], ["N", 0.6664, 0.1717, 0.5957], ["N", 0.8348, 0.5058, 0.5947], ["N", 0.0012, 0.8351, 0.5953], ["N", 0.0005, 0.3367, 0.5946], ["Ga", 0.1664, 0.6671, 0.5519], ["Ga", 0.3335, 0.0001, 0.5522], ["Ga", 0.1664, 0.1661, 0.5518], ["Ga", 0.3333, 0.5003, 0.5508], ["Ga", 0.5014, 0.8341, 0.5519], ["Ga", 0.5002, 0.3324, 0.5522], ["Ga", 0.6687, 0.6687, 0.5517], ["Ga", 0.8341, 0.0019, 0.5528], ["Ga", 0.6669, 0.1675, 0.5529], ["Ga", 0.8332, 0.5011, 0.5525], ["Ga", 0.9999, 0.8331, 0.5527], ["Ga", 0.9992, 0.3333, 0.5522], ["N", 0.0, 0.5, 0.5382], ["N", 0.1667, 0.8333, 0.5382], ["N", 0.0, 0.0, 0.5382], ["N", 0.1667, 0.3333, 0.5382], ["N", 0.3333, 0.6667, 0.5382], ["N", 0.3333, 0.1667, 0.5382], ["N", 0.5, 0.5, 0.5382], ["N", 0.6667, 0.8333, 0.5382], ["N", 0.5, 0.0, 0.5382], ["N", 0.6667, 0.3333, 0.5382], ["N", 0.8333, 0.6667, 0.5382], ["N", 0.8333, 0.1667, 0.5382], ["Ga", 0.0, 0.5, 0.4958], ["Ga", 0.1667, 0.8333, 0.4958], ["Ga", 0.0, 0.0, 0.4958], ["Ga", 0.1667, 0.3333, 0.4958], ["Ga", 0.3333, 0.6667, 0.4958], ["Ga", 0.3333, 0.1667, 0.4958], ["Ga", 0.5, 0.5, 0.4958], ["Ga", 0.6667, 0.8333, 0.4958], ["Ga", 0.5, 0.0, 0.4958], ["Ga", 0.6667, 0.3333, 0.4958], ["Ga", 0.8333, 0.6667, 0.4958], ["Ga", 0.8333, 0.1667, 0.4958], ["N", 0.1667, 0.6667, 0.4819], ["N", 0.3333, 1.0, 0.4819], ["N", 0.1667, 0.1667, 0.4819], ["N", 0.3333, 0.5, 0.4819], ["N", 0.5, 0.8333, 0.4819], ["N", 0.5, 0.3333, 0.4819], ["N", 0.6667, 0.6667, 0.4819], ["N", 0.8333, 1.0, 0.4819], ["N", 0.6667, 0.1667, 0.4819], ["N", 0.8333, 0.5, 0.4819], ["N", 0.0, 0.8333, 0.4819], ["N", 1.0, 0.3333, 0.4819], ["Ga", 0.1667, 0.6667, 0.4394], ["Ga", 0.3333, 1.0, 0.4394], ["Ga", 0.1667, 0.1667, 0.4394], ["Ga", 0.3333, 0.5, 0.4394], ["Ga", 0.5, 0.8333, 0.4394], ["Ga", 0.5, 0.3333, 0.4394], ["Ga", 0.6667, 0.6667, 0.4394], ["Ga", 0.8333, 1.0, 0.4394], ["Ga", 0.6667, 0.1667, 0.4394], ["Ga", 0.8333, 0.5, 0.4394], ["Ga", 0.0, 0.8333, 0.4394], ["Ga", 1.0, 0.3333, 0.4394], ["N", 0.0, 0.5, 0.4256], ["N", 0.1667, 0.8333, 0.4256], ["N", 0.0, 0.0, 0.4256], ["N", 0.1667, 0.3333, 0.4256], ["N", 0.3333, 0.6667, 0.4256], ["N", 0.3333, 0.1667, 0.4256], ["N", 0.5, 0.5, 0.4256], ["N", 0.6667, 0.8333, 0.4256], ["N", 0.5, 0.0, 0.4256], ["N", 0.6667, 0.3333, 0.4256], ["N", 0.8333, 0.6667, 0.4256], ["N", 0.8333, 0.1667, 0.4256], ["Ga", 0.0, 0.5, 0.3831], ["Ga", 0.1667, 0.8333, 0.3831], ["Ga", 0.0, 0.0, 0.3831], ["Ga", 0.1667, 0.3333, 0.3831], ["Ga", 0.3333, 0.6667, 0.3831], ["Ga", 0.3333, 0.1667, 0.3831], ["Ga", 0.5, 0.5, 0.3831], ["Ga", 0.6667, 0.8333, 0.3831], ["Ga", 0.5, 0.0, 0.3831], ["Ga", 0.6667, 0.3333, 0.3831], ["Ga", 0.8333, 0.6667, 0.3831], ["Ga", 0.8333, 0.1667, 0.3831], ["N", 0.1667, 0.6667, 0.3692], ["N", 0.3333, 1.0, 0.3692], ["N", 0.1667, 0.1667, 0.3692], ["N", 0.3333, 0.5, 0.3692], ["N", 0.5, 0.8333, 0.3692], ["N", 0.5, 0.3333, 0.3692], ["N", 0.6667, 0.6667, 0.3692], ["N", 0.8333, 1.0, 0.3692], ["N", 0.6667, 0.1667, 0.3692], ["N", 0.8333, 0.5, 0.3692], ["N", 0.0, 0.8333, 0.3692], ["N", 1.0, 0.3333, 0.3692], ["H", 0.3333, 1.0, 0.3471], ["H", 0.1667, 0.1667, 0.3471], ["H", 0.3333, 0.5, 0.3471], ["H", 0.5, 0.8333, 0.3471], ["H", 0.6667, 0.6667, 0.3471], ["H", 0.6667, 0.1667, 0.3471], ["H", 0.8333, 0.5, 0.3471], ["H", 0.0, 0.8333, 0.3471], ["H", 1.0, 0.3333, 0.3471], ["Ga", 0.0059, 0.5046, 0.0002], ["Ga", 0.1661, 0.8339, 0.0022], ["Ga", 0.9968, 0.0055, 0.001], ["Ga", 0.1657, 0.3373, 0.9983], ["Ga", 0.3367, 0.6667, 0.9998], ["Ga", 0.3364, 0.1714, 0.0023], ["Ga", 0.4943, 0.4963, 0.0011], ["Ga", 0.6669, 0.8386, 0.999], ["Ga", 0.4978, 0.9968, 0.9957], ["Ga", 0.6646, 0.3282, 0.0025], ["Ga", 0.8319, 0.6664, 0.0074], ["Ga", 0.8355, 0.1746, 0.9976], ["N", 0.1718, 0.671, 0.0142], ["N", 0.3351, 0.0012, 0.0135], ["N", 0.1667, 0.1712, 0.0139], ["N", 0.331, 0.5, 0.0147], ["N", 0.5, 0.8346, 0.0135], ["N", 0.5006, 0.3355, 0.0161], ["N", 0.6643, 0.6678, 0.0129], ["N", 0.8315, 0.0046, 0.0132], ["N", 0.6637, 0.159, 0.0135], ["N", 0.8353, 0.5004, 0.0139], ["N", 0.9973, 0.8359, 0.0151], ["N", 0.0018, 0.3377, 0.0143], ["Ga", 0.168, 0.6668, 0.0565], ["Ga", 0.3355, 0.0006, 0.056], ["Ga", 0.167, 0.1685, 0.0562], ["Ga", 0.3319, 0.4996, 0.0564], ["Ga", 0.4996, 0.8342, 0.0556], ["Ga", 0.4999, 0.3336, 0.0574], ["Ga", 0.6643, 0.6671, 0.0568], ["Ga", 0.8327, 0.0013, 0.0557], ["Ga", 0.666, 0.1634, 0.0556], ["Ga", 0.834, 0.4983, 0.0572], ["Ga", 0.0013, 0.8355, 0.0576], ["Ga", 0.0004, 0.3331, 0.056], ["N", 0.0, 0.5, 0.0702], ["N", 0.1667, 0.8333, 0.0702], ["N", 0.0, 0.0, 0.0702], ["N", 0.1667, 0.3333, 0.0702], ["N", 0.3333, 0.6667, 0.0702], ["N", 0.3333, 0.1667, 0.0702], ["N", 0.5, 0.5, 0.0702], ["N", 0.6667, 0.8333, 0.0702], ["N", 0.5, 0.0, 0.0702], ["N", 0.6667, 0.3333, 0.0702], ["N", 0.8333, 0.6667, 0.0702], ["N", 0.8333, 0.1667, 0.0702], ["Ga", 0.0, 0.5, 0.1126], ["Ga", 0.1667, 0.8333, 0.1126], ["Ga", 0.0, 0.0, 0.1126], ["Ga", 0.1667, 0.3333, 0.1126], ["Ga", 0.3333, 0.6667, 0.1126], ["Ga", 0.3333, 0.1667, 0.1126], ["Ga", 0.5, 0.5, 0.1126], ["Ga", 0.6667, 0.8333, 0.1126], ["Ga", 0.5, 0.0, 0.1126], ["Ga", 0.6667, 0.3333, 0.1126], ["Ga", 0.8333, 0.6667, 0.1126], ["Ga", 0.8333, 0.1667, 0.1126], ["N", 0.1667, 0.6667, 0.1265], ["N", 0.3333, 1.0, 0.1265], ["N", 0.1667, 0.1667, 0.1265], ["N", 0.3333, 0.5, 0.1265], ["N", 0.5, 0.8333, 0.1265], ["N", 0.5, 0.3333, 0.1265], ["N", 0.6667, 0.6667, 0.1265], ["N", 0.8333, 1.0, 0.1265], ["N", 0.6667, 0.1667, 0.1265], ["N", 0.8333, 0.5, 0.1265], ["N", 0.0, 0.8333, 0.1265], ["N", 1.0, 0.3333, 0.1265], ["Ga", 0.1667, 0.6667, 0.1689], ["Ga", 0.3333, 1.0, 0.1689], ["Ga", 0.1667, 0.1667, 0.1689], ["Ga", 0.3333, 0.5, 0.1689], ["Ga", 0.5, 0.8333, 0.1689], ["Ga", 0.5, 0.3333, 0.1689], ["Ga", 0.6667, 0.6667, 0.1689], ["Ga", 0.8333, 1.0, 0.1689], ["Ga", 0.6667, 0.1667, 0.1689], ["Ga", 0.8333, 0.5, 0.1689], ["Ga", 0.0, 0.8333, 0.1689], ["Ga", 1.0, 0.3333, 0.1689], ["N", 0.0, 0.5, 0.1828], ["N", 0.1667, 0.8333, 0.1828], ["N", 0.0, 0.0, 0.1828], ["N", 0.1667, 0.3333, 0.1828], ["N", 0.3333, 0.6667, 0.1828], ["N", 0.3333, 0.1667, 0.1828], ["N", 0.5, 0.5, 0.1828], ["N", 0.6667, 0.8333, 0.1828], ["N", 0.5, 0.0, 0.1828], ["N", 0.6667, 0.3333, 0.1828], ["N", 0.8333, 0.6667, 0.1828], ["N", 0.8333, 0.1667, 0.1828], ["Ga", 0.0, 0.5, 0.2253], ["Ga", 0.1667, 0.8333, 0.2253], ["Ga", 0.0, 0.0, 0.2253], ["Ga", 0.1667, 0.3333, 0.2253], ["Ga", 0.3333, 0.6667, 0.2253], ["Ga", 0.3333, 0.1667, 0.2253], ["Ga", 0.5, 0.5, 0.2253], ["Ga", 0.6667, 0.8333, 0.2253], ["Ga", 0.5, 0.0, 0.2253], ["Ga", 0.6667, 0.3333, 0.2253], ["Ga", 0.8333, 0.6667, 0.2253], ["Ga", 0.8333, 0.1667, 0.2253], ["N", 0.1667, 0.6667, 0.2391], ["N", 0.3333, 1.0, 0.2391], ["N", 0.1667, 0.1667, 0.2391], ["N", 0.3333, 0.5, 0.2391], ["N", 0.5, 0.8333, 0.2391], ["N", 0.5, 0.3333, 0.2391], ["N", 0.6667, 0.6667, 0.2391], ["N", 0.8333, 1.0, 0.2391], ["N", 0.6667, 0.1667, 0.2391], ["N", 0.8333, 0.5, 0.2391], ["N", 0.0, 0.8333, 0.2391], ["N", 1.0, 0.3333, 0.2391], ["H", 0.3333, 1.0, 0.2613], ["H", 0.1667, 0.1667, 0.2613], ["H", 0.3333, 0.5, 0.2613], ["H", 0.5, 0.8333, 0.2613], ["H", 0.6667, 0.6667, 0.2613], ["H", 0.6667, 0.1667, 0.2613], ["H", 0.8333, 0.5, 0.2613], ["H", 0.0, 0.8333, 0.2613], ["H", 1.0, 0.3333, 0.2613], ["O", 0.675, 0.126, 0.8594], ["Ti", 0.3342, 0.4942, 0.6636], ["Ti", 0.0752, 0.6885, 0.9312], ["Ti", 0.2191, 0.534, 0.8696], ["Ti", 0.3231, 0.1912, 0.8341], ["O", 0.8278, 0.2153, 0.6498], ["O", 0.9355, 0.3923, 0.7052], ["O", 0.9858, 0.3005, 0.7899], ["O", 0.6376, 0.8557, 0.8534], ["O", 0.5745, 0.0908, 0.7123], ["O", 0.9602, 0.7579, 0.7726], ["Ti", 0.8505, 0.3677, 0.6677], ["O", 0.5252, 0.243, 0.8167], ["O", 0.2438, 0.765, 0.9184], ["Ti", 0.1724, 0.0514, 0.6747], ["Hf", 0.5197, 0.3283, 0.9376], ["Ti", 0.8188, 0.301, 0.7873], ["O", 0.4308, 0.4228, 0.6893], ["O", 0.6742, 0.3991, 0.7062], ["Ti", 0.7906, 0.7095, 0.791], ["O", 0.2005, 0.1031, 0.8624], ["O", 0.3983, 0.3894, 0.91], ["O", 0.9616, 0.5203, 0.9108], ["O", 0.6885, 0.5895, 0.8719], ["O", 0.4542, 0.9208, 0.8219], ["Ti", 0.1063, 0.4548, 0.7231], ["O", 0.1299, 0.3102, 0.7381], ["O", 0.9169, 0.9337, 0.8784], ["O", 0.4851, 0.6472, 0.9135], ["O", 0.6767, 0.7633, 0.774], ["O", 0.4759, 0.3594, 0.8555], ["Ti", 0.0851, 0.6717, 0.7707], ["O", 0.8475, 0.0058, 0.6964], ["Ti", 0.5512, 0.2319, 0.7315], ["O", 0.1715, 0.7225, 0.8039], ["O", 0.4118, 0.2772, 0.7371], ["O", 0.3487, 0.8066, 0.7017], ["O", 0.0091, 0.9955, 0.7469], ["O", 0.7123, 0.8571, 0.6479], ["O", 0.5362, 0.9163, 0.9031], ["Ti", 0.5154, 0.8054, 0.9372], ["O", 0.6325, 0.2994, 0.9651], ["Ti", 0.4891, 0.0748, 0.7985], ["Ti", 0.8166, 0.5674, 0.8972], ["Ti", 0.3272, 0.367, 0.7234], ["O", 0.4417, 0.0639, 0.7587], ["O", 0.1693, 0.3701, 0.9584], ["O", 0.0357, 0.5422, 0.9612], ["O", 0.251, 0.6973, 0.8582], ["Ti", 0.0773, 0.93, 0.8792], ["O", 0.3697, 0.6555, 0.9602], ["O", 0.6881, 0.3103, 0.7568], ["O", 0.0038, 0.9844, 0.6487], ["Ti", 0.4988, 0.513, 0.88], ["O", 0.8406, 0.1293, 0.7407], ["O", 0.0117, 0.0183, 0.9612], ["O", 0.1687, 0.5924, 0.7489], ["Ti", 0.3357, 0.8203, 0.6628], ["O", 0.3377, 0.6608, 0.6467], ["O", 0.0649, 0.3967, 0.8484], ["O", 0.3733, 0.9593, 0.87], ["O", 0.771, 0.4087, 0.8712], ["Ti", 0.3582, 0.9437, 0.7245], ["O", 0.7066, 0.5802, 0.7523], ["Hf", 0.0003, 0.3727, 0.9336], ["Ti", 0.8441, 0.2864, 0.8626], ["O", 0.1882, 0.8447, 0.7456], ["O", 0.4847, 0.9648, 0.6475], ["O", 0.1991, 0.3579, 0.6451], ["O", 0.6716, 0.1248, 0.7927], ["O", 0.2025, 0.9951, 0.9122], ["O", 0.9098, 0.1273, 0.838], ["O", 0.5088, 0.5333, 0.6439], ["Ti", 0.2502, 0.8444, 0.8358], ["O", 0.2478, 0.4977, 0.6979], ["O", 0.4352, 0.5376, 0.7414], ["O", 0.9155, 0.4959, 0.7697], ["O", 0.8568, 0.8449, 0.8191], ["O", 0.2947, 0.0235, 0.8161], ["O", 0.4987, 0.1831, 0.9112], ["Ti", 0.1582, 0.0106, 0.9488], ["O", 0.9028, 0.2665, 0.8964], ["O", 0.712, 0.5486, 0.8135], ["O", 0.3251, 0.1575, 0.9617], ["O", 0.4581, 0.4567, 0.9625], ["Ti", 0.5414, 0.9484, 0.8604], ["O", 0.6909, 0.3807, 0.65], ["Ti", 0.8361, 0.8501, 0.671], ["O", 0.298, 0.1462, 0.6475], ["Ti", 0.0274, 0.841, 0.7332], ["O", 0.2211, 0.2576, 0.8154], ["O", 0.1306, 0.8393, 0.9628], ["O", 0.6992, 0.6899, 0.6995], ["Ti", 0.3437, 0.4945, 0.936], ["O", 0.0118, 0.8865, 0.6957], ["Ti", 0.9961, 0.1165, 0.7249], ["Ti", 0.0625, 0.2695, 0.8209], ["O", 0.8088, 0.6757, 0.6505], ["O", 0.6984, 0.5052, 0.9255], ["O", 0.9478, 0.6522, 0.7217], ["Ti", 0.7037, 0.0212, 0.7163], ["O", 0.3016, 0.0288, 0.7011], ["O", 0.1601, 0.1775, 0.6986], ["O", 0.194, 0.4755, 0.9088], ["O", 0.8707, 0.2303, 0.9602], ["Hf", 0.6398, 0.5165, 0.6736], ["Ti", 0.6095, 0.6847, 0.7386], ["Ti", 0.6572, 0.4083, 0.8381], ["O", 0.0874, 0.8209, 0.8522], ["Hf", 0.3968, 0.9813, 0.9134], ["O", 0.6012, 0.847, 0.728], ["Ti", 0.822, 0.9355, 0.8466], ["Ti", 0.8018, 0.5037, 0.7383], ["O", 0.1903, 0.835, 0.6487], ["O", 0.4652, 0.9444, 0.9562], ["O", 0.8056, 0.359, 0.8226], ["O", 0.9685, 0.749, 0.9086], ["O", 0.3748, 0.5339, 0.8581], ["O", 0.6611, 0.8456, 0.9591], ["O", 0.9861, 0.5016, 0.6478]]}, "structure_after_r2scan": {"lattice_angstrom": [[9.567, 5.524, 0.0], [-9.567, 5.524, 0.0], [0.0, 0.0, 46.118]], "sites_fractional": [["Ga", 0.0, 0.5012, 0.6088], ["Ga", 0.1669, 0.834, 0.6084], ["Ga", 0.0003, 0.999, 0.6088], ["Ga", 0.1674, 0.3332, 0.6059], ["Ga", 0.3345, 0.6666, 0.6069], ["Ga", 0.3308, 0.1643, 0.6082], ["Ga", 0.5023, 0.505, 0.6045], ["Ga", 0.6704, 0.8347, 0.609], ["Ga", 0.4989, 0.9981, 0.6082], ["Ga", 0.6677, 0.3361, 0.6088], ["Ga", 0.8323, 0.666, 0.609], ["Ga", 0.833, 0.1709, 0.6106], ["N", 0.1667, 0.6667, 0.5946], ["N", 0.3338, 0.9996, 0.5939], ["N", 0.1648, 0.1648, 0.594], ["N", 0.3335, 0.5016, 0.5926], ["N", 0.5036, 0.833, 0.5945], ["N", 0.4989, 0.3326, 0.5949], ["N", 0.6713, 0.6711, 0.5932], ["N", 0.836, 0.006, 0.5957], ["N", 0.6652, 0.1673, 0.5955], ["N", 0.8339, 0.5016, 0.5943], ["N", 0.9994, 0.8315, 0.5947], ["N", 0.9995, 0.3342, 0.5948], ["Ga", 0.1662, 0.6666, 0.5523], ["Ga", 0.3334, 0.9997, 0.5521], ["Ga", 0.1662, 0.1658, 0.5519], ["Ga", 0.3332, 0.5006, 0.551], ["Ga", 0.5011, 0.8334, 0.5522], ["Ga", 0.4999, 0.3324, 0.5522], ["Ga", 0.6685, 0.6684, 0.5516], ["Ga", 0.834, 0.0015, 0.5529], ["Ga", 0.6666, 0.1667, 0.5528], ["Ga", 0.8335, 0.5008, 0.5523], ["Ga", 0.9997, 0.8327, 0.5525], ["Ga", 0.9991, 0.3332, 0.5524], ["N", 0.0, 0.5, 0.5382], ["N", 0.1667, 0.8333, 0.5382], ["N", 0.0, 0.0, 0.5382], ["N", 0.1667, 0.3333, 0.5382], ["N", 0.3333, 0.6667, 0.5382], ["N", 0.3333, 0.1667, 0.5382], ["N", 0.5, 0.5, 0.5382], ["N", 0.6667, 0.8333, 0.5382], ["N", 0.5, 0.0, 0.5382], ["N", 0.6667, 0.3333, 0.5382], ["N", 0.8333, 0.6667, 0.5382], ["N", 0.8333, 0.1667, 0.5382], ["Ga", 0.0, 0.5, 0.4958], ["Ga", 0.1667, 0.8333, 0.4958], ["Ga", 0.0, 0.0, 0.4958], ["Ga", 0.1667, 0.3333, 0.4958], ["Ga", 0.3333, 0.6667, 0.4958], ["Ga", 0.3333, 0.1667, 0.4958], ["Ga", 0.5, 0.5, 0.4958], ["Ga", 0.6667, 0.8333, 0.4958], ["Ga", 0.5, 0.0, 0.4958], ["Ga", 0.6667, 0.3333, 0.4958], ["Ga", 0.8333, 0.6667, 0.4958], ["Ga", 0.8333, 0.1667, 0.4958], ["N", 0.1667, 0.6667, 0.4819], ["N", 0.3333, 1.0, 0.4819], ["N", 0.1667, 0.1667, 0.4819], ["N", 0.3333, 0.5, 0.4819], ["N", 0.5, 0.8333, 0.4819], ["N", 0.5, 0.3333, 0.4819], ["N", 0.6667, 0.6667, 0.4819], ["N", 0.8333, 1.0, 0.4819], ["N", 0.6667, 0.1667, 0.4819], ["N", 0.8333, 0.5, 0.4819], ["N", 0.0, 0.8333, 0.4819], ["N", 1.0, 0.3333, 0.4819], ["Ga", 0.1667, 0.6667, 0.4394], ["Ga", 0.3333, 1.0, 0.4394], ["Ga", 0.1667, 0.1667, 0.4394], ["Ga", 0.3333, 0.5, 0.4394], ["Ga", 0.5, 0.8333, 0.4394], ["Ga", 0.5, 0.3333, 0.4394], ["Ga", 0.6667, 0.6667, 0.4394], ["Ga", 0.8333, 1.0, 0.4394], ["Ga", 0.6667, 0.1667, 0.4394], ["Ga", 0.8333, 0.5, 0.4394], ["Ga", 0.0, 0.8333, 0.4394], ["Ga", 1.0, 0.3333, 0.4394], ["N", 0.0, 0.5, 0.4256], ["N", 0.1667, 0.8333, 0.4256], ["N", 0.0, 0.0, 0.4256], ["N", 0.1667, 0.3333, 0.4256], ["N", 0.3333, 0.6667, 0.4256], ["N", 0.3333, 0.1667, 0.4256], ["N", 0.5, 0.5, 0.4256], ["N", 0.6667, 0.8333, 0.4256], ["N", 0.5, 0.0, 0.4256], ["N", 0.6667, 0.3333, 0.4256], ["N", 0.8333, 0.6667, 0.4256], ["N", 0.8333, 0.1667, 0.4256], ["Ga", 0.0, 0.5, 0.3831], ["Ga", 0.1667, 0.8333, 0.3831], ["Ga", 0.0, 0.0, 0.3831], ["Ga", 0.1667, 0.3333, 0.3831], ["Ga", 0.3333, 0.6667, 0.3831], ["Ga", 0.3333, 0.1667, 0.3831], ["Ga", 0.5, 0.5, 0.3831], ["Ga", 0.6667, 0.8333, 0.3831], ["Ga", 0.5, 0.0, 0.3831], ["Ga", 0.6667, 0.3333, 0.3831], ["Ga", 0.8333, 0.6667, 0.3831], ["Ga", 0.8333, 0.1667, 0.3831], ["N", 0.1667, 0.6667, 0.3692], ["N", 0.3333, 1.0, 0.3692], ["N", 0.1667, 0.1667, 0.3692], ["N", 0.3333, 0.5, 0.3692], ["N", 0.5, 0.8333, 0.3692], ["N", 0.5, 0.3333, 0.3692], ["N", 0.6667, 0.6667, 0.3692], ["N", 0.8333, 1.0, 0.3692], ["N", 0.6667, 0.1667, 0.3692], ["N", 0.8333, 0.5, 0.3692], ["N", 0.0, 0.8333, 0.3692], ["N", 1.0, 0.3333, 0.3692], ["H", 0.3333, 1.0, 0.3471], ["H", 0.1667, 0.1667, 0.3471], ["H", 0.3333, 0.5, 0.3471], ["H", 0.5, 0.8333, 0.3471], ["H", 0.6667, 0.6667, 0.3471], ["H", 0.6667, 0.1667, 0.3471], ["H", 0.8333, 0.5, 0.3471], ["H", 0.0, 0.8333, 0.3471], ["H", 1.0, 0.3333, 0.3471], ["Ga", 0.0058, 0.5019, 0.0], ["Ga", 0.164, 0.8296, 0.0019], ["Ga", 0.9966, 0.0035, 0.0006], ["Ga", 0.1659, 0.3357, 0.998], ["Ga", 0.3365, 0.6637, 0.9996], ["Ga", 0.334, 0.1673, 0.0025], ["Ga", 0.4934, 0.4926, 0.0007], ["Ga", 0.6671, 0.8357, 0.9996], ["Ga", 0.4941, 0.9903, 0.9955], ["Ga", 0.6665, 0.3302, 0.0012], ["Ga", 0.8319, 0.6646, 0.0072], ["Ga", 0.8345, 0.1716, 0.9973], ["N", 0.1716, 0.6684, 0.0142], ["N", 0.3328, 0.9969, 0.0134], ["N", 0.166, 0.1691, 0.0138], ["N", 0.3308, 0.4972, 0.0147], ["N", 0.4999, 0.8321, 0.0137], ["N", 0.5001, 0.3314, 0.0156], ["N", 0.6634, 0.6642, 0.0131], ["N", 0.832, 0.003, 0.0133], ["N", 0.6616, 0.1586, 0.0122], ["N", 0.8373, 0.5, 0.0143], ["N", 0.9974, 0.8347, 0.0149], ["N", 0.001, 0.3349, 0.0141], ["Ga", 0.168, 0.6665, 0.0563], ["Ga", 0.3351, 0.9998, 0.0559], ["Ga", 0.1668, 0.1684, 0.0561], ["Ga", 0.3318, 0.4992, 0.0563], ["Ga", 0.4994, 0.8338, 0.0556], ["Ga", 0.5, 0.3332, 0.057], ["Ga", 0.6641, 0.6665, 0.0567], ["Ga", 0.833, 0.0013, 0.0557], ["Ga", 0.6655, 0.1636, 0.055], ["Ga", 0.8342, 0.4982, 0.0571], ["Ga", 0.0012, 0.8354, 0.0574], ["Ga", 0.0004, 0.3329, 0.0558], ["N", 0.0, 0.5, 0.0702], ["N", 0.1667, 0.8333, 0.0702], ["N", 0.0, 0.0, 0.0702], ["N", 0.1667, 0.3333, 0.0702], ["N", 0.3333, 0.6667, 0.0702], ["N", 0.3333, 0.1667, 0.0702], ["N", 0.5, 0.5, 0.0702], ["N", 0.6667, 0.8333, 0.0702], ["N", 0.5, 0.0, 0.0702], ["N", 0.6667, 0.3333, 0.0702], ["N", 0.8333, 0.6667, 0.0702], ["N", 0.8333, 0.1667, 0.0702], ["Ga", 0.0, 0.5, 0.1126], ["Ga", 0.1667, 0.8333, 0.1126], ["Ga", 0.0, 0.0, 0.1126], ["Ga", 0.1667, 0.3333, 0.1126], ["Ga", 0.3333, 0.6667, 0.1126], ["Ga", 0.3333, 0.1667, 0.1126], ["Ga", 0.5, 0.5, 0.1126], ["Ga", 0.6667, 0.8333, 0.1126], ["Ga", 0.5, 0.0, 0.1126], ["Ga", 0.6667, 0.3333, 0.1126], ["Ga", 0.8333, 0.6667, 0.1126], ["Ga", 0.8333, 0.1667, 0.1126], ["N", 0.1667, 0.6667, 0.1265], ["N", 0.3333, 1.0, 0.1265], ["N", 0.1667, 0.1667, 0.1265], ["N", 0.3333, 0.5, 0.1265], ["N", 0.5, 0.8333, 0.1265], ["N", 0.5, 0.3333, 0.1265], ["N", 0.6667, 0.6667, 0.1265], ["N", 0.8333, 1.0, 0.1265], ["N", 0.6667, 0.1667, 0.1265], ["N", 0.8333, 0.5, 0.1265], ["N", 0.0, 0.8333, 0.1265], ["N", 1.0, 0.3333, 0.1265], ["Ga", 0.1667, 0.6667, 0.1689], ["Ga", 0.3333, 1.0, 0.1689], ["Ga", 0.1667, 0.1667, 0.1689], ["Ga", 0.3333, 0.5, 0.1689], ["Ga", 0.5, 0.8333, 0.1689], ["Ga", 0.5, 0.3333, 0.1689], ["Ga", 0.6667, 0.6667, 0.1689], ["Ga", 0.8333, 1.0, 0.1689], ["Ga", 0.6667, 0.1667, 0.1689], ["Ga", 0.8333, 0.5, 0.1689], ["Ga", 0.0, 0.8333, 0.1689], ["Ga", 1.0, 0.3333, 0.1689], ["N", 0.0, 0.5, 0.1828], ["N", 0.1667, 0.8333, 0.1828], ["N", 0.0, 0.0, 0.1828], ["N", 0.1667, 0.3333, 0.1828], ["N", 0.3333, 0.6667, 0.1828], ["N", 0.3333, 0.1667, 0.1828], ["N", 0.5, 0.5, 0.1828], ["N", 0.6667, 0.8333, 0.1828], ["N", 0.5, 0.0, 0.1828], ["N", 0.6667, 0.3333, 0.1828], ["N", 0.8333, 0.6667, 0.1828], ["N", 0.8333, 0.1667, 0.1828], ["Ga", 0.0, 0.5, 0.2253], ["Ga", 0.1667, 0.8333, 0.2253], ["Ga", 0.0, 0.0, 0.2253], ["Ga", 0.1667, 0.3333, 0.2253], ["Ga", 0.3333, 0.6667, 0.2253], ["Ga", 0.3333, 0.1667, 0.2253], ["Ga", 0.5, 0.5, 0.2253], ["Ga", 0.6667, 0.8333, 0.2253], ["Ga", 0.5, 0.0, 0.2253], ["Ga", 0.6667, 0.3333, 0.2253], ["Ga", 0.8333, 0.6667, 0.2253], ["Ga", 0.8333, 0.1667, 0.2253], ["N", 0.1667, 0.6667, 0.2391], ["N", 0.3333, 1.0, 0.2391], ["N", 0.1667, 0.1667, 0.2391], ["N", 0.3333, 0.5, 0.2391], ["N", 0.5, 0.8333, 0.2391], ["N", 0.5, 0.3333, 0.2391], ["N", 0.6667, 0.6667, 0.2391], ["N", 0.8333, 1.0, 0.2391], ["N", 0.6667, 0.1667, 0.2391], ["N", 0.8333, 0.5, 0.2391], ["N", 0.0, 0.8333, 0.2391], ["N", 1.0, 0.3333, 0.2391], ["H", 0.3333, 1.0, 0.2613], ["H", 0.1667, 0.1667, 0.2613], ["H", 0.3333, 0.5, 0.2613], ["H", 0.5, 0.8333, 0.2613], ["H", 0.6667, 0.6667, 0.2613], ["H", 0.6667, 0.1667, 0.2613], ["H", 0.8333, 0.5, 0.2613], ["H", 0.0, 0.8333, 0.2613], ["H", 1.0, 0.3333, 0.2613], ["O", 0.6825, 0.1007, 0.8596], ["Ti", 0.3336, 0.4924, 0.6636], ["Ti", 0.0656, 0.6725, 0.9312], ["Ti", 0.2436, 0.5167, 0.8686], ["Ti", 0.3303, 0.1578, 0.8322], ["O", 0.8233, 0.2057, 0.65], ["O", 0.9356, 0.3757, 0.7061], ["O", 0.0025, 0.2782, 0.7887], ["O", 0.6438, 0.8341, 0.8532], ["O", 0.5839, 0.068, 0.7105], ["O", 0.9694, 0.7324, 0.7716], ["Ti", 0.8433, 0.3548, 0.6688], ["O", 0.5339, 0.2148, 0.8152], ["O", 0.2303, 0.747, 0.9168], ["Ti", 0.171, 0.0155, 0.6719], ["Hf", 0.5098, 0.3138, 0.9376], ["Ti", 0.8323, 0.2737, 0.7849], ["O", 0.4265, 0.4027, 0.6869], ["O", 0.6882, 0.3795, 0.7035], ["Ti", 0.7969, 0.681, 0.7894], ["O", 0.2016, 0.0723, 0.8599], ["O", 0.3879, 0.3684, 0.9102], ["O", 0.9432, 0.4949, 0.9128], ["O", 0.7043, 0.5528, 0.8621], ["O", 0.4645, 0.8991, 0.8215], ["Ti", 0.1063, 0.4288, 0.7241], ["O", 0.1371, 0.2837, 0.7366], ["O", 0.9187, 0.9095, 0.8757], ["O", 0.4879, 0.6393, 0.9162], ["O", 0.6678, 0.7199, 0.7752], ["O", 0.4849, 0.3174, 0.8558], ["Ti", 0.096, 0.648, 0.7697], ["O", 0.8531, 0.988, 0.6961], ["Ti", 0.5647, 0.2082, 0.7296], ["O", 0.1791, 0.6954, 0.8036], ["O", 0.4183, 0.244, 0.7326], ["O", 0.3695, 0.783, 0.702], ["O", 0.0103, 0.9679, 0.7475], ["O", 0.7127, 0.8459, 0.6479], ["O", 0.5328, 0.8974, 0.9034], ["Ti", 0.5171, 0.7932, 0.9385], ["O", 0.6617, 0.3472, 0.9632], ["Ti", 0.5023, 0.0502, 0.7971], ["Ti", 0.8165, 0.54, 0.8927], ["Ti", 0.3296, 0.3347, 0.7211], ["O", 0.4558, 0.0412, 0.7572], ["O", 0.1677, 0.3603, 0.958], ["O", 0.0386, 0.5324, 0.961], ["O", 0.2855, 0.6847, 0.8571], ["Ti", 0.0781, 0.9033, 0.8774], ["O", 0.3672, 0.6479, 0.9607], ["O", 0.701, 0.289, 0.7551], ["O", 0.003, 0.9664, 0.6483], ["Ti", 0.5169, 0.4657, 0.8786], ["O", 0.8534, 0.1126, 0.7405], ["O", 0.0125, 0.0099, 0.9607], ["O", 0.1845, 0.5741, 0.7484], ["Ti", 0.3299, 0.8254, 0.665], ["O", 0.3289, 0.6588, 0.6478], ["O", 0.0909, 0.3801, 0.8468], ["O", 0.3802, 0.9465, 0.8689], ["O", 0.7893, 0.3844, 0.8687], ["Ti", 0.3673, 0.9136, 0.7238], ["O", 0.7239, 0.5632, 0.7483], ["Hf", 0.0011, 0.3583, 0.9333], ["Ti", 0.8572, 0.2543, 0.8606], ["O", 0.1993, 0.8259, 0.7455], ["O", 0.476, 0.9574, 0.6472], ["O", 0.2004, 0.355, 0.645], ["O", 0.6838, 0.098, 0.7908], ["O", 0.1953, 0.9767, 0.9117], ["O", 0.9181, 0.1125, 0.8375], ["O", 0.5093, 0.5333, 0.6439], ["Ti", 0.2598, 0.8195, 0.8347], ["O", 0.243, 0.4788, 0.6979], ["O", 0.4401, 0.5046, 0.74], ["O", 0.9297, 0.4694, 0.7677], ["O", 0.8591, 0.8185, 0.8176], ["O", 0.2994, 0.9929, 0.814], ["O", 0.495, 0.1621, 0.9139], ["Ti", 0.1576, 0.0007, 0.9483], ["O", 0.9182, 0.2508, 0.8952], ["O", 0.7233, 0.5115, 0.8078], ["O", 0.3253, 0.1464, 0.9619], ["O", 0.4549, 0.4462, 0.9625], ["Ti", 0.5441, 0.9238, 0.8607], ["O", 0.6839, 0.3669, 0.6488], ["Ti", 0.8334, 0.8297, 0.6705], ["O", 0.2962, 0.1322, 0.647], ["Ti", 0.0356, 0.8191, 0.7327], ["O", 0.2352, 0.233, 0.8139], ["O", 0.1246, 0.8272, 0.9623], ["O", 0.6986, 0.6711, 0.6982], ["Ti", 0.3458, 0.486, 0.9348], ["O", 0.0067, 0.861, 0.6957], ["Ti", 0.0055, 0.0893, 0.724], ["Ti", 0.0788, 0.2489, 0.8198], ["O", 0.8053, 0.6603, 0.6494], ["O", 0.6559, 0.4775, 0.9128], ["O", 0.9693, 0.6323, 0.721], ["Ti", 0.7135, 0.9997, 0.7173], ["O", 0.3027, 0.9729, 0.6952], ["O", 0.1685, 0.1424, 0.6987], ["O", 0.1973, 0.4667, 0.9077], ["O", 0.8678, 0.2184, 0.9596], ["Hf", 0.635, 0.4992, 0.6724], ["Ti", 0.6125, 0.6552, 0.7385], ["Ti", 0.6761, 0.3832, 0.8354], ["O", 0.0958, 0.79, 0.8524], ["Hf", 0.3928, 0.9613, 0.9125], ["O", 0.6154, 0.8269, 0.7299], ["Ti", 0.8253, 0.9147, 0.8442], ["Ti", 0.8187, 0.4806, 0.7356], ["O", 0.1801, 0.8341, 0.6485], ["O", 0.4586, 0.9333, 0.9563], ["O", 0.818, 0.3299, 0.8206], ["O", 0.958, 0.7221, 0.9062], ["O", 0.3987, 0.5093, 0.8599], ["O", 0.6658, 0.8393, 0.96], ["O", 0.9766, 0.4903, 0.6485]]}, "definitions": "The barrier for holes is the channel's valence edge less the insulator's, and that for electrons is the insulator's conduction edge less the channel's. By our own rule, the glass's valence edge passes over one filled level for every 20 anions, which in oxides usually puts it 0.2 to 0.7 eV under the highest, and with nitrogen can put it further. Its conduction edge passes over up to as many empty levels that are spread over fewer than ten atoms.", "run_times": ["r²SCAN and HSE06 on the channel's crystal (4 atoms): 11 s on 16 vCPUs (Intel Xeon).", "melt, quench and vibrations of the glass with PET-MAD, 6 runs (102 atoms): 2,514 to 2,715 s each on 4 vCPUs (AMD EPYC).", "r²SCAN relaxation of the glass in the DFT code, 6 runs (102 atoms): 183 to 696 s each on 16 vCPUs (AMD EPYC, Intel Xeon).", "levels of the glass in the DFT code, once with HSE06 and twice with dielectric-dependent PBE0, 6 runs (102 atoms): 294 to 531 s each on 16 vCPUs (AMD EPYC, Intel Xeon).", "melt and quench of the insulator on the channel with PET-MAD, 10 runs (288 atoms): 670 to 1,831 s each on 16 vCPUs (AMD EPYC, Intel Xeon).", "r²SCAN relaxation of the stack in the DFT code, 10 runs (378 atoms): 423 to 1,673 s each on 16 vCPUs (Intel Xeon)."]}